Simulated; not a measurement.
{"formula": "Cu3NbTe4", "space_group": "P-43m", "property": "point defect", "of": {"defect": "Nb on Cu's site"}, "method": {"name": "HSE06 supercell at one k-point, with the atoms held where r²SCAN+rVV10 left them after a search in PBEsol, and corrected for its size", "program": "VASP 6.6.1, with our DFT code for the band gap and the permittivities, and pydefect 0.10.1 for the correction", "known_error": "This sort of defect wasn't checked systematically, but donors' levels deeper than 0.1 eV were 0.3 eV from measured ones on average, and anion vacancies' 0.5 eV."}, "notes": ["Charges from +4 to −2 were calculated, in a supercell of 48 atoms whose images lie 10.2 Å apart. There, at one mean-value k-point, away from Γ, VASP relaxed 25 defect structures with PBEsol, and then, with r²SCAN+rVV10, the best at each charge that the defect held. A relaxation stops, often at its first step in the second functional, once it is predicted to gain under 4 meV more in the first or 8 meV in the second, and that gain is counted. One that runs out of steps may have up to 50 meV left. The size correction (after Kumagai and Oba) uses a static permittivity of 9.8.", "Where Nb has a partly filled d or f shell, its levels are less sure, since its structures and spins come from semilocal functionals, and a hybrid too can misplace such a shell.", "Each charge's spin was chosen at a k-point that splits degenerate levels, and in PBEsol unless another came close there, so a higher one may be the true one. Only the nearest neighbours are listed, so longer bonds may be left out.", "The remaining notes are on the crystal's structure and ground state.", "r²SCAN+rVV10 puts Cu's and Ag's filled d levels too high, so such a compound's gap is typically 0.6 to 1.1 eV too narrow, and can close."], "values": {"host_band_gap_eV": 1.52, "stable_charges": [1, 0, -1], "transition_levels": [{"charges": "+1/0", "above_valence_band_eV": 0.5, "below_conduction_band_eV": 1.02}, {"charges": "0/-1", "above_valence_band_eV": 1.18, "below_conduction_band_eV": 0.35}]}, "structure": {"cell": {"a": 5.906}, "sites": [["Cu", "3c", 0, 0.5, 0.5], ["Nb", "1b", 0.5, 0.5, 0.5], ["Te", "4e", 0.2408, 0.2408, 0.2408]], "relaxed_in": "r²SCAN+rVV10", "starting_structure": "a calculated one from the Materials Project"}, "ground_state": {"method": "r²SCAN+rVV10", "program": "our DFT code", "energy_above_hull_meV_per_atom": 0, "magnetic_order": "none"}, "notes_on_the_results": {"notes": ["VASP then ran HSE06 on five of the defect's structures and on the perfect cell, with the atoms held. Those are the states that were stable in r²SCAN or might become so, with any other spin that lay lowest in PBEsol but that neither of the two could hold, and the hybrid hasn't tested any other charge. The valence-band top is the perfect cell's highest level, moved by r²SCAN's step from its k-point to the true top, and the gap of 1.5 eV is HSE06's by our DFT code. These values leave out spin–orbit coupling, which narrows the ground state's gap by 0.08 eV.", "As the Fermi level rises through the gap, the defect's charge goes from +1 to 0, then −1. (+1/0) lies 0.50 eV above the valence-band top and 1.02 eV below the conduction-band bottom. (0/−1) lies 1.18 eV above the valence-band top and 0.35 eV below the conduction-band bottom.", "Counting from the valence-band top, the study from r²SCAN+rVV10's energies, in the same gap, has (+2/+1) at 0.08 eV; (+1/0) at 0.62 eV; (0/−1) at 1.24 eV.", "At a charge of +1, with one unpaired electron and 82% of the atoms' spin on three Nb, it has 4 Te at 2.72 Å and 2 Nb at 2.98 Å, where Cu had 4 Te at 2.59 Å and 2 Nb at 2.95 Å. At a charge of 0, with two unpaired electrons and 51% of the atoms' spin on one Nb, it has 4 Te at 2.74 Å and 2 Nb at 3.00 Å, where Cu had 4 Te at 2.59 Å and 2 Nb at 2.95 Å. At a charge of −1, with one unpaired electron and 78% of the atoms' spin on one Nb, it has 4 Te at 2.72 Å and 2 Nb at 3.03 Å, where Cu had 4 Te at 2.59 Å and 2 Nb at 2.95 Å."]}, "run_times": {"this_property": ["Our DFT code, r²SCAN single point, 2 runs (8 atoms): 13 s (256 k-points) and 15 s (54 k-points) on 4 vCPUs.", "Our DFT code, r²SCAN single point with band energies, 3 runs (8 atoms): from 7 s (54 k-points, bands at 19 k-points) to 11 s (5×5×5 k-mesh, bands at 4 k-points) on 4 vCPUs (Intel Xeon), summing to 26 s.", "Our DFT code, HSE06 single point with band energies (8 atoms, 5×5×5 k-mesh, bands at 5 k-points): 77 s on 16 vCPUs (AMD EPYC).", "Our DFT code, r²SCAN DFPT Γ-point phonons, permittivity and Born charges with their ground state (8 atoms, 5×5×5 k-mesh, further k-points of its own for the field's response): 90 s on 16 vCPUs (AMD EPYC).", "pydefect, finite-size charge corrections, 27 runs: 2 to 4 s each on 4 vCPUs (AMD EPYC), summing to 71 s.", "Its runs, timed or not, include those on the perfect crystal, and the semilocal search for the defect's structures."]}}